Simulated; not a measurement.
{"fragment": "F", "formula": "F", "covered_by": "Si*, 24 in the cell, or 17.6 a nm²", "face": "C54-TiSi₂(111)", "about": "Part of a network of reactions for the thermal atomic layer deposition of TiSi2 on itself. The slab was cut from the crystal at rev-vdW-DF2's lattice (a = 4.805, b = 8.267, c = 8.541 Å), and is 6.9 Å thick, with its lowest 42% of atoms held and Si outermost. In rev-vdW-DF2 it had the lowest surface energy of 26 endings of 9 low-index faces that aren't polar, each in its smallest cell, at chemical potentials midway between those of the film's equilibria with its two neighbouring solids. In rev-vdW-DF2's tests of this slab with Cl, CO and an adatom, a finer k-mesh than the energies' moved an energy of adsorption by up to 0.01 eV (1.1%), a wider cell (where the site was the same) by 0.006 eV (0.5%), and more held layers by 0.04 eV (3.5%), where the percentages are of those energies' mean size. The film is taken to be this form of the crystal, though it may grow in another, or be amorphous.", "method": "Plane-wave PAW DFT in our DFT code. rev-vdW-DF2 made the structures and vibrations, from starts that learned potentials proposed, and r²SCAN+rVV10, optB88-vdW and RPBE are single points on those structures. optB88-vdW is close kin to rev-vdW-DF2, so their agreement shows little. RPBE has no dispersion, so it binds large fragments too weakly, to the slab and to each other. A star marks what is adsorbed. Energies are electronic, with no zero-point energy unless they say so. PET-MAD ran with D3 dispersion. The slab is Ti24Si48, with its lowest 30 atoms held, in a cell of 1.36 nm² by 25 Å, with a dipole correction. Its k-mesh is 2×2 shifted for structures and 3×3 for energies, which are extrapolated from a Gaussian smearing of 0.2 eV. Each energy had a search for lower electronic states. rev-vdW-DF2's also tested for a magnet, and the other methods have spin only where it found one. In a bond or a structure the slab's atoms are marked (s) and the layer's (l), and z is from the slab's highest atom under the layer alone. Atoms count as bonded within 1.22 times the sum of their covalent radii plus 0.1 Å, and hollows of different stacking aren't told apart. Wavenumbers are with the slab held still, so by the reduced mass the stretch of a bond to one of its atoms is too low, by up to about half where that atom is much the lighter. The layer is held still too, so the stretch of a heavy atom's bond to one of its light atoms can be several times too low. The layer serves as the surface. Its atoms stay near their places in the lowest arrangement found in which all touch the slab, and none of the slab's moves by over about 1.8 Å. Each energy is taken against that layer alone. Whatever the equation names is added to the whole layer. Whether such a layer would form, or last at a process's temperature, isn't tested here.", "the_layer_alone_in_rev-vdW-DF2": {"copies_by_their_bonds": {"Si to 1 Si": 9, "Si to 2 Si and 1 Ti": 6, "Si to 4 Si and 2 Ti": 3, "Si to 3 Si and 2 Ti": 2, "Si to 2 Si": 1, "Si to 2 Si and 2 Ti": 1, "Si to 3 Si and 1 Ti": 1, "Si to 1 Si and 1 Ti": 1}, "contacts_of_bonding_length_between_copies": {"Si–Si": 41}, "it_rebuilds_the_face": "It moves atoms of the slab by up to about 1.1 Å."}, "known_errors": ["Against 9 binding energies of H, O and small molecules on Ru, Rh and Ir, derived from measurements, the mean absolute error was 0.33 eV (29% of the mean size) in rev-vdW-DF2, 0.49 (43%) in r²SCAN+rVV10, 0.33 (29%) in optB88-vdW and 0.29 (25%) in RPBE. In rev-vdW-DF2, all of them were too strong. RPBE's error is mostly that of NH₃ and two alkanes, which it binds too weakly or not at all. In rev-vdW-DF2, 7 differences between them of over 0.2 eV (0.61 on average) were 25% off, and 100% had the right sign. So rev-vdW-DF2 missed our pass mark (0.2 eV and 25%, with differences under 50% off and 85% right in sign). Trends between faces are barely tested. No measured case had a halogen, a precursor or a large ligand, or was on Mo or a compound.", "That check is of clean faces. Among spectators only two values were checked, water's binding among O on Ru and CO's barrier to burning among O on Rh (with 0.44 of a layer, against the measured 0.5), and the mean absolute error was 0.18 eV (20% of the mean size) in rev-vdW-DF2, 0.33 (37%) in r²SCAN+rVV10, 0.18 (21%) in optB88-vdW and 0.27 (30%) in RPBE. These are too few for a pass.", "A lower arrangement may exist. A fragment that is no step's reactant has seldom had such a start.", "Of 161 random states and tops on covered faces, a search twice as long from another seed found one lower by over 0.1 eV for 29 (18%), by 1.12 eV at most, and only a higher one for 25. It found one for 1 of the 2 that had none.", "In 14 random cases with no spin in the narrower cells, VASP's r²SCAN+rVV10 gave the saddles' heights over their two ends within 0.008 eV of this program's on average (1.0% of their mean size), and 0.04 eV at worst."], "search": "The learned potential PET-MAD relaxed 32 starts. Another learned potential relaxed the lowest again, with more starts. DFT relaxed 3 of the proposed structures.", "reaction": "F(g) → F*", "its_energy_eV": {"covered": {"rev-vdW-DF2": -5.63, "r²SCAN+rVV10": -5.51, "optB88-vdW": -5.76, "RPBE": -5.15, "range": "0.61 eV, 11% of their mean size (0.25 eV without RPBE)", "signs": "agree"}, "clean": {"rev-vdW-DF2": -5.02, "r²SCAN+rVV10": -4.85, "optB88-vdW": -5.01, "RPBE": -4.68}}, "rise_from_the_clean_face_eV": {"rev-vdW-DF2": -0.61, "r²SCAN+rVV10": -0.66, "optB88-vdW": -0.75, "RPBE": -0.48, "range": "0.27 eV, 43% of their mean size (0.14 eV without RPBE)", "signs": "agree"}, "in_rev-vdW-DF2": {"bonded": "F to 1 Si", "bonded_on_the_clean_face": "F to 1 Si", "bonds_to_the_slab_Å": {"F1–Si(l)": [1.63]}, "bader_charge_e": -0.87, "work_function_eV": {"the_layer_alone": 4.53, "with_it": 4.75}, "structure_Å": "F1 0.00 0.00 3.63; Si(l) 0.63 0.28 2.15"}, "notes_on_the_results": {"doubts": ["F* moves an atom of the slab or the layer by 1.16 Å, so it doesn't simply lie on the face as that was cut."]}, "run_times": ["a search for a fragment's layers with the learned potential PET-MAD (102 atoms): 2,171 s on 16 vCPUs (AMD EPYC).", "anneals by molecular dynamics, and relaxations with a learned potential, and not DFT (96 atoms): 147 s on one shared H100.", "relaxations with a learned potential, and not DFT, 2 runs (96 to 97 atoms): 1 to 6 s each on one shared H100.", "rev-vdW-DF2 relaxation of a slab in our DFT code, 8 runs (96 to 97 atoms): 87 to 179 s each on 16 vCPUs (AMD EPYC, Intel Xeon).", "rev-vdW-DF2 single point on a slab in our DFT code, with a search for lower electronic states, 4 runs (96 to 97 atoms): 23 to 548 s each on 16 vCPUs (AMD EPYC, Intel Xeon).", "a search for a fragment's poses with the learned potential PET-MAD (97 atoms): 126 s on 16 vCPUs (Intel Xeon).", "r²SCAN+rVV10 single point on a slab in our DFT code, with a search for lower electronic states, 2 runs (96 to 97 atoms): 120 to 211 s each on 16 vCPUs (AMD EPYC, Intel Xeon).", "optB88-vdW single point on a slab in our DFT code, with a search for lower electronic states, 2 runs (96 to 97 atoms): 46 to 63 s each on 16 vCPUs (AMD EPYC).", "RPBE single point on a slab in our DFT code, with a search for lower electronic states, 2 runs (96 to 97 atoms): 35 to 69 s each on 16 vCPUs (AMD EPYC, Intel Xeon).", "rev-vdW-DF2 force constants of an adsorbate by finite differences in our DFT code (97 atoms): 100 s on 16 vCPUs (Intel Xeon)."]}